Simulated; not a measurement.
{"formula": "ScMgIrPd", "space_group": "P4mm", "property": "plasma frequency and Fermi velocity", "method": {"name": "r²SCAN", "program": "The DFT code and BoltzTraP2 26.3.1", "known_error": "In our tests on 28 metals, its plasma frequencies missed the measured ones by 13% in the median and were mostly too high, most of all in the magnets Fe and FeSn, at 1.7 and 2.6 times the measured."}, "notes": ["BoltzTraP2 interpolated the bands from 720 irreducible k-points. The sums over the Fermi surface are at 300 K, without spin–orbit coupling. The plasma frequency is Drude's, unscreened. All electrons are taken to have one mean free path λ, which isn't calculated. Correlations that make electrons heavier are left out."], "structure": {"cell": {"a": 3.217, "c": 6.247}, "sites": [["Sc", "1a", 0, 0, 0], ["Mg", "1a", 0, 0, 0.4856], ["Ir", "1b", 0.5, 0.5, 0.2401], ["Pd", "1b", 0.5, 0.5, 0.7329]], "relaxed_in": "r²SCAN", "starting_structure": "a calculated one from the Open Quantum Materials Database"}, "values": {"plasma_frequency_eV": 3.12, "rms_fermi_velocity_1e5_m_per_s": 5.34, "resistivity_times_mean_free_path_1e-16_ohm_m2": 29.1, "lowest_plasma_frequency_eV": 2.73, "highest_plasma_frequency_eV": 3.3, "resistivity_times_mean_free_path_along_best_axis_1e-16_ohm_m2": 27.6, "resistivity_times_mean_free_path_along_worst_axis_1e-16_ohm_m2": 32.5}, "ground_state": {"method": "r²SCAN", "program": "dft", "energy_above_hull_meV_per_atom": 74, "magnetic_order": "none"}, "notes_on_the_results": {"notes": ["The plasma frequency is 3.30 eV in the ab plane and 2.73 along c, with a root mean square of 3.12. On their own k-mesh, these sums have 0.21 states per eV and atom at the Fermi level.", "The resistivity times λ is 27.6 × 10⁻¹⁶ Ω m² in the ab plane and 32.5 along c, with a harmonic mean of 29.1."]}, "run_times": {"this_property": ["r²SCAN single point with band energies, 5 runs (4 atoms, 648 k-points): from 12 s (bands at 126 k-points) to 23 s (bands at 720 k-points) on 4 vCPUs (AMD EPYC), summing to 80 s.", "BoltzTraP2, band interpolation and Boltzmann transport, 3 runs (4 atoms, 4 bands): from 9 s (126 irreducible k-points) to 10 s (720 irreducible k-points) on 4 vCPUs (Intel Xeon), summing to 28 s.", "Together these used 7.2 vCPU-minutes."]}}